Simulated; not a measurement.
{"formula": "BaAl4S7", "space_group": "Pmn2_1", "property": "point defect", "of": {"defect": "S vacancy", "site": ["S", "2a", 0, 0.856, 0.5152]}, "method": {"name": "HSE06 supercell at one k-point, with the atoms held where r²SCAN left them after a search in PBEsol, and corrected for its size", "program": "VASP 6.6.1, with our DFT code for the band gap and the permittivities, and pydefect 0.10.1 for the correction", "known_error": "Seven anion vacancies' levels were 0.5 eV from measured ones on average."}, "notes": ["The remaining notes are on the crystal's structure and ground state.", "The gap in r²SCAN is typically 20 to 30% too narrow, by our tests."], "caution": "Some of these results are doubtful; see the notes after them.", "values": {"host_band_gap_eV": 4.15, "stable_charges": [2, 0], "further_charges_may_be_stable": true, "transition_levels": [{"charges": "+2/0", "above_valence_band_eV": 1.68, "below_conduction_band_eV": 2.47}]}, "structure": {"cell": {"a": 14.908, "b": 6.253, "c": 5.924}, "sites": [["Ba", "2a", 0, 0.1566, 0], ["Al", "4b", 0.1194, 0.6711, 0.4009], ["Al", "4b", 0.2479, 0.1848, 0.4179], ["S", "2a", 0, 0.856, 0.5152], ["S", "4b", 0.1168, 0.3283, 0.5058], ["S", "4b", 0.1193, 0.6939, 0.0232], ["S", "4b", 0.2511, 0.1672, 0.0286]], "relaxed_in": "r²SCAN", "starting_structure": "a measured one from the Crystallography Open Database"}, "ground_state": {"method": "r²SCAN", "program": "our DFT code", "energy_above_hull_meV_per_atom": 0, "magnetic_order": "none"}, "notes_on_the_results": {"notes": ["Charges from +2 to 0 were calculated, in a supercell of 96 atoms whose images lie 12.5 Å apart. There, at one mean-value k-point, away from Γ, VASP relaxed nine defect structures with PBEsol, and then, with r²SCAN, the best at each charge that the defect held. A relaxation stops, often at its first step in the second functional, once it is predicted to gain under 4 meV more in the first or 8 meV in the second, and that gain is counted. One that runs out of steps may have up to 50 meV left. The size correction (after Kumagai and Oba) uses a static permittivity of 11.4 to 14.5 by axis. Of three sites it is on the one that is lowest at a charge of +2, by 0.39 and 0.89 eV in PBEsol. Its other charges were started only there, and on another site its levels may differ. Of the four sites that S has, only three were calculated.", "VASP then ran HSE06 on three of the defect's structures and on the perfect cell, with the atoms held. Those are the states that were stable in r²SCAN or might become so, and the hybrid hasn't tested any other charge. The valence-band top is the perfect cell's highest level, moved by r²SCAN's step from its k-point to the true top, and the gap of 4.2 eV is HSE06's by our DFT code.", "As the Fermi level rises through the gap, the defect's charge seems to go from +2 to 0. (+2/0) lies 1.68 eV above the valence-band top and 2.47 eV below the conduction-band bottom. It takes more than one electron at once (negative U), and there the charge +1 lies 0.43 eV higher. No negative state was found to be stable in the gap.", "Counting from the valence-band top, the study from r²SCAN's energies, in the same gap, has (+2/0) at 1.69 eV.", "At a charge of +2, its 2 nearest Al (at first 2.23 Å away) move about 0.85 Å outwards. At a charge of 0, its 2 nearest Al (at first 2.23 Å away) move about 0.35 Å inwards.", "No run was made at a negative charge, since the search stops where PBEsol shows no level of the defect's own for more electrons, so such a state isn't ruled out.", "The study in r²SCAN has these doubts, which the hybrid hasn't tested. With the Fermi level at the conduction-band bottom, Al on S's site and a distant vacancy of Al together cost 2.7 eV less, so there this vacancy may turn into such a pair. A separate search, for the crystal's doping limits, found this defect lower, with a formation energy at the valence-band top of 4.95 eV at a charge of −1 and 8.39 eV at −2, though perhaps on another site. So a stable charge or a level may be missing or wrong here.", "HSE06 often makes so wide a gap too narrow, by a few tenths of an eV or, in the widest, by over 2 eV, so levels may lie further from one edge or both than is given, and one just inside the true gap may be missed."]}, "run_times": {"this_property": ["Our DFT code, r²SCAN single point (24 atoms, 18 k-points): 18 s on 4 vCPUs (AMD EPYC).", "Our DFT code, HSE06 single point with band energies (24 atoms, 12 k-points, bands at 3 k-points): 92 s on 16 vCPUs (AMD EPYC).", "Our DFT code, r²SCAN single point with band energies (24 atoms, 36 k-points, bands at 4 k-points): 26 s on 4 vCPUs (AMD EPYC).", "Our DFT code, r²SCAN DFPT Γ-point phonons, permittivity and Born charges with their ground state (24 atoms, 18 k-points, further k-points of its own for the field's response): 72 s on 16 vCPUs (AMD EPYC).", "Our DFT code, r²SCAN DFPT Γ-point phonons with their ground state (24 atoms, 72 k-points): 2.1 min on 16 vCPUs (AMD EPYC).", "pydefect, finite-size charge corrections, 10 runs: 2 to 5 s each on 4 vCPUs, summing to 32 s.", "Its runs, timed or not, include those on the perfect crystal, and the semilocal search for the defect's structures."]}}